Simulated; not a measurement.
{"molecule": "In(NHMe)3", "what": "The cross section and rate for the ionisation of tris(methylamido)indium by electrons, with its polarisability, in the gas", "formula": "C3H12InN3", "ligands": {"NHMe": "methylamido"}, "about": "Each species is calculated as one molecule in vacuum, in its lowest form found. Molecules are chosen to fill series, and some have never been made.", "series": ["The ions of M(NHMe)3, in the gas", "The ions of InX3, in the gas", "The ions of InH₃₋ₙ(NHMe)ₙ, in the gas", "The ions of InMe₃₋ₙ(NHMe)ₙ, in the gas"], "method": {"structure": "The lowest form found of the neutral, a singlet, from starts that the learned potential OrbMol-v2 proposed. It was relaxed in ωB97X-D3(BJ), in PySCF.", "cross_section": "The binary-encounter-Bethe (BEB) model of Kim and Rudd (Phys. Rev. A 50, 3954), a formula with no fitted constant, on the binding and kinetic energies of Hartree–Fock orbitals from PySCF 2.15.1. Those are in def2-TZVP. The level with the largest share (95%) of the orbital that ωB97X-D3(BJ)'s ion lacks is moved to ωB97M-V's vertical ionisation energy, as is any that lies above that, and the others keep Hartree–Fock's energies, which are often too deep. The rates depend strongly on those levels, so they're rougher than the peak. It's the total over all the ions that a collision gives, but leaves out excitation followed by autoionisation. Orbitals of like energies are listed together. Atoms beyond Ne have that basis uncontracted, and SBKJC core potentials, after Huo and Kim (Chem. Phys. Lett. 319, 576). Ionisation from those cores is left out.", "on_G₀W₀'s_levels": "The same sum, on ωB97X-D3(BJ)'s orbitals in that basis, with their binding energies from PySCF's G₀W₀ (density-fitted, by analytic continuation), and with no level moved. Each estimates a band of the photoelectron spectrum, without spin–orbit coupling, though beyond about 20 eV a real band often breaks up into satellites. Levels that DFT puts deeper than 40 eV only keep DFT's energies, and are marked so. A level's make-up is Löwdin's, in the free atoms' orbitals.", "dipole_and_polarisability": "ωB97M-V without its VV10 term, in PySCF, with all electrons in x2c-TZVPPall and diffuse functions. The polarisability is the electronic part alone, from the dipole in small static fields."}, "checks_against_measurements": ["On 13 measured peak cross sections of main-group molecules (etchants, CO2 and halides of Si, Ga, Ge and Sn), BEB on Hartree–Fock's levels is off by a mean of 1.54 Å² (20.6%), and it misses the limits that were set beforehand (20% in values, 50% in their differences, and 85% of those with the right sign). Its mean signed error is -9.8%, and its largest is 3.71 Å². Its differences between related molecules are 38% off, and 10 of the 11 that are clearly not zero have the right sign. On those 13, BEB on G₀W₀'s levels is off by 22.7%, and misses the limits too. On 7 more (alcohols, oxides of nitrogen and C2H2), which are too few to judge, the two are off by 12.5% and 20.6%, or 16.1% and 19.5% with a rough value for SiMe4.", "The rates, and the cross sections away from the peak, aren't checked.", "On 240 measured photoelectron bands up to 20 eV, of 50 small closed-shell molecules with no metal (matched in order), G₀W₀ is off by a mean of 0.24 eV (1.6%) and at most 1.0 eV, which passes the limit of 3% that was set beforehand. On 58 measured first bands of closed shells, many with heavy atoms, G₀W₀ is off by a mean of 0.15 eV (1.3%) and at most 0.5 eV, which passes the limit of 3% that was set beforehand. Radicals' aren't checked.", "On 16 measured polarisabilities (of hydrides, halides, three metallocenes and OsO4), ωB97M-V is off by a mean of 0.31 Å³ (3.6%), which passes the limit of 6% that was set beforehand, as do its trends. It had no case like this one, so this counts as unchecked."], "vertical_ionisation_energy_eV": {"ωB97M-V": 8.13, "PBE0-D3(BJ)": 7.64, "r²SCAN-D4": 7.3, "B2GP-PLYP-D3(BJ)": 8.07, "CCSD(T)": 8.13}, "Hartree–Fock_orbitals_[binding_eV,kinetic_eV,electrons]": [[9.2, 42.7, 4, "moved to the ionisation energy"], [10.1, 37.0, 2], [11.9, 43.2, 4], [13.5, 31.1, 2], [14.7, 35.5, 4], [15.3, 33.4, 2], [15.5, 27.1, 4], [15.7, 30.4, 2], [16.9, 32.8, 4], [17.2, 31.1, 2], [23.5, 42.0, 6], [27.3, 111.6, 6], [27.4, 121.6, 4], [30.9, 51.5, 6], [96.7, 89.6, 6], [144.0, 59.7, 2], [305.9, 436.0, 6], [422.2, 601.9, 6]], "BEB_cross_section_Å²": {"10 eV": 0.683, "12 eV": 1.62, "15 eV": 3.39, "20 eV": 7.43, "30 eV": 13.4, "50 eV": 18.7, "70 eV": 20.0, "100 eV": 19.7, "200 eV": 15.9, "500 eV": 9.57, "1000 eV": 5.87}, "its_peak": {"eV": 77, "Å²": 20.1}, "BEB_rate_coefficient_for_Maxwellian_electrons_m³_per_s": {"kT = 2 eV": {"value": 8.7e-16, "with_the_methods'_highest_and_lowest_ionisation_energies": [8.7e-16, 1.4e-15]}, "kT = 3 eV": {"value": 5.4e-15, "with_the_methods'_highest_and_lowest_ionisation_energies": [5.4e-15, 7.3e-15]}, "kT = 5 eV": {"value": 2.9e-14, "with_the_methods'_highest_and_lowest_ionisation_energies": [2.9e-14, 3.5e-14]}, "kT = 10 eV": {"value": 1.4e-13, "with_the_methods'_highest_and_lowest_ionisation_energies": [1.4e-13, 1.5e-13]}}, "on_G₀W₀'s_levels": {"G₀W₀_levels_[binding_eV,kinetic_eV,electrons,make-up]": [[8.3, 44.3, 4, "84% N 2p"], [9.2, 37.1, 2, "68% N 2p"], [11.1, 44.9, 4, "53% N 2p"], [12.9, 31.0, 2, "36% C 2p, 35% H 1s"], [13.8, 36.5, 4, "41% C 2p, 29% N 2p"], [14.5, 28.5, 6, "52% C 2p, 29% H 1s"], [14.6, 35.0, 2, "37% N 2p, 35% C 2p"], [15.8, 33.2, 6, "40% N 2p, 30% C 2p"], [21.1, 44.7, 6, "34% H 1s, 27% C 2s"], [23.8, 113.3, 10, "91% In 4d"], [26.5, 51.5, 6, "47% N 2s"], [84.5, 89.8, 6, "100% In 4p", "DFT's"], [127.6, 60.4, 2, "99% In 4s", "DFT's"], [279.9, 435.6, 6, "99% C 1s", "DFT's"], [391.2, 601.4, 6, "100% N 1s", "DFT's"]], "BEB_cross_section_Å²": {"10 eV": 0.716, "12 eV": 1.84, "15 eV": 3.97, "20 eV": 8.62, "30 eV": 15.3, "50 eV": 21.0, "70 eV": 22.2, "100 eV": 21.7, "200 eV": 17.5, "500 eV": 10.5, "1000 eV": 6.4}, "its_peak": {"eV": 75, "Å²": 22.2}, "BEB_rate_coefficient_for_Maxwellian_electrons_m³_per_s": {"kT = 2 eV": 9.5e-16, "kT = 3 eV": 6.1e-15, "kT = 5 eV": 3.4e-14, "kT = 10 eV": 1.6e-13}, "agreement": "Its first level, at 8.26 eV, is 2% above ωB97M-V's vertical ionisation energy. Its peak is 11% above that on Hartree–Fock's levels, and its rate at kT = 3 eV is 13% above theirs."}, "in_ωB97M-V": {"dipole_moment_D": 1.33, "mean_polarisability_Å³": 15.2}, "atoms_in_ωB97X-D3(BJ)_Å": "In 0.000 0.000 0.000; C 0.189 -1.105 2.850; N -0.640 -0.915 1.671; H 0.111 -0.288 3.594; H -0.051 -2.050 3.370; H 1.250 -1.172 2.556; H -1.626 -0.919 1.881; C 2.506 1.084 -1.388; N 1.962 0.355 -0.254; H 1.850 0.958 -2.265; H 2.612 2.173 -1.216; H 3.499 0.698 -1.683; H 2.563 0.381 0.554; C -2.715 0.160 -1.408; N -1.273 0.299 -1.526; H -3.240 1.101 -1.147; H -3.167 -0.222 -2.342; H -2.958 -0.573 -0.621; H -0.999 0.911 -2.279", "run_times": ["ωB97X-D3(BJ) relaxations of a neutral species, with its vibrations, and its single points in four functionals and with spin–orbit coupling, and its ions at that structure, its Hartree–Fock orbitals and its dipole in small fields, in PySCF (19 atoms): 801 s on 8 vCPUs (AMD EPYC).", "ωB97X-D3(BJ) single points of a neutral and its cation, with the neutral's Hartree–Fock orbitals and G0W0 levels, in PySCF (19 atoms): 202 s on 8 vCPUs (AMD EPYC)."]}